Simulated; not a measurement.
{"formula": "YRh2Au", "space_group": "P4/mmm", "property": "optical response and colour of a metal", "method": {"name": "r²SCAN", "program": "dft", "known_error": "In our tests on 21 metals, its reflectance near 633 nm missed the measured one by 4 percentage points in the median, but by 19 to 28 in copper, TiN and AuAl₂, and in an earlier test by 38 in VN."}, "notes": ["The spectrum is that of independent particles, without local fields or spin–orbit coupling. The free electrons' damping isn't calculated, but taken as 0.1 eV. The transitions between bands are smeared by 0.1 eV, and their lifetimes, which would smooth peaks and dips, are left out.", "A reflectance is a flat surface's at normal incidence, and the colour is that of its mirror reflection in daylight. They and ε are means over polarisations. The film is free-standing and has that mean ε, and the sunlight is AM1.5G. The sphere is far smaller than the wavelength, and a value for a range is a mean over photon energy. The dip is the lowest clear local minimum from 390 to 750 nm, and its place is only rough.", "r²SCAN puts the filled d bands of Au too high, so any transitions from them begin too low, in a true metal by some tenths of an eV. These are the figures of the magnetic order that is given, and can change much with that order. The plasma energy and colour can be far off if the moments are false.", "The lowest plasmon is taken as the first energy at which ε₁ rises through zero with an ε₂ under 2, or under 5 if that zero is sharp. The strongest peak of energy loss can lie far higher. Over 8 eV ε₁ often grazes zero, so the plasmon can be many eV wide, and another zero could have counted. Its energy hasn't been tested against measurement.", "The remaining notes are on the crystal's structure and ground state.", "The magnetic orders were compared without spin–orbit coupling, which is strong on Rh, and can change which is lowest."], "caution": "The crystal's structure or ground state is in some doubt; see the notes after the results.", "structure": {"cell": {"a": 4.17, "c": 3.938}, "sites": [["Y", "1a", 0, 0, 0], ["Rh", "2e", 0, 0.5, 0.5], ["Au", "1c", 0.5, 0.5, 0]], "relaxed_in": "r²SCAN", "starting_structure": "a calculated one from the Alexandria database"}, "values": {"unscreened_plasma_energy_of_free_electrons_eV": 4.99, "least_unscreened_plasma_energy_over_polarisations_eV": 4.82, "polarisation_of_plasmon_and_onset": "none, as they are those of the mean ε", "lowest_plasmon_eV": 11.7, "interband_onset_eV": null, "reflectance_percent": {"450 nm": 52, "550 nm": 47, "633 nm": 49, "650 nm": 49}, "permittivity_at_633_nm": {"ε1": 3.1, "ε2": 18}, "dip_in_reflectance": {"wavelength_nm": 560, "reflectance_percent": 47}, "interband_ε2": {"0.5 eV": 33, "0.75 eV": 29, "1 eV": 31, "1.25 eV": 28, "1.5 eV": 21, "2 eV": 17, "3 eV": 20, "5 eV": 9.8}, "colour_CIELAB": {"L*": 75, "a*": 3, "b*": -4, "C*": 5}, "sunlight_absorbed_by_an_opaque_piece_percent": 43, "daylight_through_a_10_nm_film_percent": 25, "width_of_hyperbolic_range_eV": 0.0, "absorption_of_a_small_sphere_in_water_um2_per_um3": {"400 to 700 nm": 13, "700 to 1350 nm": 5.7}, "mean_interband_ε2_from_800_to_2500_nm": 28}, "ground_state": {"method": "r²SCAN", "program": "dft", "energy_above_hull_meV_per_atom": 52, "magnetic_order": "ferromagnetic"}, "notes_on_the_results": {"notes": ["The free electrons' plasma energy is 4.99 eV (5.1 across c and 4.8 along c). The mean ε₁ first rises through zero at 1.71 eV, but with an ε₂ of 19 that is too damped to count as a plasmon. The lowest zero that is sharp, or has little loss, is the plasmon at 11.70 eV.", "Up to 8 eV, the mean ε₂ of the transitions between bands has a local peak of 21 at 2.9 eV. It is already over 1 at 0.3 eV, the lowest energy that is looked at, so no onset is given. A clear window, in which it stays under 1 just above the plasmon, is looked for only where the plasmon lies under 5 eV.", "At 633 nm, depending on the polarisation, it reflects 48% across c and 51% along c, a contrast of 4 points by the unrounded values.", "The absorption of a small sphere of it in water has no strong, clear peak between 0.5 and 5 eV, but rises to 53 μm² per μm³ by 5 eV. The sphere's plasmon needs ε₁ near −3.5 and a small ε₂.", "From 3.60 eV to 4.22 eV, ε₁ is negative for one polarisation and positive for another, and that is the widest of several such stretches. But to count as hyperbolic it has to be larger in size than ε₂ in both, and no such range is 0.05 eV wide. Within that stretch it comes nearest at 3.88 eV, where ε is 1.5 + 12i across c and −3.5 + 14i along c.", "The remaining notes are on the crystal's structure and ground state.", "DFT often gives a metal weak moments that the real one lacks, so this one's may not be real."]}, "run_times": {"this_property": ["r²SCAN single point with independent-particle optics (4 atoms, 2,904 k-points, 1,452-point k-mesh for the optics, 69 bands, k·p interpolation between the k-points, spin-polarised): 1.9 min on 4 vCPUs (Intel Xeon)."]}}